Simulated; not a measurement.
{"what": "The least recoil energy that knocks Br off a surface, as in sputtering and in the ion step of plasma atomic layer etching", "surface": "bare Cu(111), then modified (added Br: 3 in the cell, or 4.6 per nm²)", "kick": "It's given to the Br atom, along the outward normal.", "series": "Other records change the material, its ending, the modifier, its coverage, the kicked atoms or the angle.", "method": "Born–Oppenheimer molecular dynamics in plane-wave PAW DFT, with r²SCAN in VASP, a cutoff of 400 eV and no dipole correction. It has a shifted 2×2 mesh, Gaussian smearing of 0.2 eV, whose free energy it follows, and the PAW files Br and Cu.", "search": "The kicked atoms are given one common velocity, and the rest start still, at 0 K. Velocity Verlet moves them on VASP's forces, with no thermostat and a time step that keeps each move under about 0.1 Å. As bonds stretch, the electrons are solved again from spin-polarised starts, and a lower state is taken. A trial near the threshold then goes back to about where that state became the lower. The energy that it still gains is added to the outward motion of the kicked atoms and their ligands. A trial ends once the leading atom has turned back, or has come clear, with whatever it carries, by 2.5 Å more than the covalent radii's sum and at least 4 Å, or by 0.8 Å less once it's over the whole slab and pulled by under 0.2 eV/Å. One that does neither in 1.6 ps or 700 steps, or that nears the slab's next image, counts as not leaving. One that is clear counts as leaving if it has energy to spare. That is its kinetic energy along the normal, less the binding that remains and the numerical drift of the total energy, of which a hot molecule, or one with atoms that weren't kicked, is charged only its rise's share. The binding comes from the slab and the fragment calculated apart, each neutral and as it stands. Kicks are tried until one that takes it off and one that doesn't lie within 6%. That assumes that a stronger kick never does less, which can fail where the atom runs into others or can take them with it. Where that seemed likely, a weaker kick was tried too.", "limits": "This is one site and one direction, and counts only the first flight. What leaves is taken to be neutral, and the electrons stay in their lowest state that was found. Their total spin is free to change, which a real flight may be too quick for, and would then cost more. There are no vibrations, which would spread the threshold, and no spin–orbit coupling, which would lower it for a heavy open-shell atom. It isn't the ion energy at which sputtering begins, since an ion passes on only part of its energy, and that has to be turned outwards.", "check_against_measurements": "Three thresholds in r²SCAN were checked against electron-beam damage. A threshold's largest part is the energy to free an atom, which was checked by 24 elements' cohesive energies, without zero-point or spin–orbit terms. In r²SCAN those are a mean of 0.36 eV (6%) off, and the differences between elements 0.51 eV (25%), of which 94% have the right sign. The three thresholds meet the marks that were set beforehand, but those differences miss theirs, of 20%, so a comparison between elemental solids is rough. Its bonds to other elements weren't checked.", "slab": "Cu₆₀Br₃, over 66 Å². The slab was cut from the bulk crystal, with 5 atomic layers. The lowest 2 are held at the bulk's places. The modified layer is the lowest, in r²SCAN+rVV10 in our DFT code, of those that learned potentials proposed after 9,401 trial structures. A plasma leaves a layer that is less ordered, and often thicker. Its lattice is r²SCAN+rVV10's, from our DFT code. Its free atoms were relaxed in r²SCAN in VASP, to a largest force of 0.03 eV/Å.", "threshold_in_r²SCAN": {"eV": 3.45, "between_eV": [3.425, 3.613], "found": "where the spare energy vanishes, by interpolation", "the_Br_leaves_just_above_it_as": "Br", "ratio_to_the_frozen_removal_energy": 1.06}, "the_kicked_atoms": {"about": "In r²SCAN, before the kick. Bonds are judged by distance, up to 1.25 times the covalent radii's sum, but none is counted between a compound's cations, and only one for an H on a non-metal. Bader's charges scatter by about 0.1 e between like atoms.", "kicked_mass_Da": 79.9, "depth_of_the_Br_under_the_highest_atom_Å": 0.01, "bonds_to_the_rest_Å": {"Br–Cu": [2.5, 2.51, 2.51]}, "Bader_charges_e": {"the_kicked_Br": -0.42, "mean_of_the_atoms_that_hold_it": {"Cu": 0.11}}}, "frozen_removal_energy": {"about": "The energy to take the kicked atoms far away with every atom frozen, theirs and the slab's, as single points on the r²SCAN structure. The slab and the free atoms are each neutral, and each the lowest that a few starting spins led to. The other methods start from r²SCAN's electronic states, and only rVV10 has long-range dispersion. Nothing relaxes, so it's more than a desorption energy.", "eV": {"r²SCAN": 3.25, "r²SCAN+rVV10": 3.46, "PBEsol": 3.4, "RPBE": 2.55}, "the_methods": "agree that it costs energy", "spread_eV": 0.91, "spread_%_of_r²SCAN's": 28.1, "moments_in_r²SCAN_μB": {"free Br": 1, "the slab that is left": 0.0}}, "trials_in_r²SCAN": [{"kick_eV": 3.425, "outcome": "Br comes clear, but would fall back", "after_fs": 179, "steps_calculated": 38, "highest_rise_Å": 2.92, "kinetic_energy_along_the_normal_eV": 0.36, "binding_that_remains_eV": 0.47, "spare_eV": -0.03, "gained_by_changes_of_spin_state_eV": 0.01, "drift_of_the_total_energy_%_of_the_kick": -2.4}, {"kick_eV": 3.613, "outcome": "Br leaves", "after_fs": 162, "steps_calculated": 36, "highest_rise_Å": 2.93, "kinetic_energy_along_the_normal_eV": 0.5, "binding_that_remains_eV": 0.42, "spare_eV": 0.17, "drift_of_the_total_energy_%_of_the_kick": -2.6}, {"kick_eV": 4.843, "outcome": "Br leaves", "after_fs": 113, "steps_calculated": 34, "highest_rise_Å": 2.94, "kinetic_energy_along_the_normal_eV": 1.8, "binding_that_remains_eV": 0.47, "spare_eV": 1.44, "gained_by_changes_of_spin_state_eV": 0.02, "drift_of_the_total_energy_%_of_the_kick": -2.1}], "the_slowest_flight_that_left": {"about": "In r²SCAN, after the kick of 3.613 eV. The rise, the kinetic energy and the pull are along the normal, for the centre of mass of the kicked atoms with any ligands that hung on them, less any that have broken away. Their moment is that within the PAW spheres, which hold only part of it.", "columns": ["fs", "rise_Å", "kinetic_energy_eV", "the_cell's_potential_energy_eV", "pull_back_eV_per_Å", "moment_μB"], "rows": [[17.54, 0.5, 3.08, 0.51, 1.63, 0.0], [38.74, 1.04, 2.18, 1.33, 1.64, 0.0], [64.41, 1.57, 1.43, 2.05, 1.23, 0.0], [90.59, 2.01, 0.98, 2.51, 0.83, 0.0], [126.33, 2.5, 0.66, 2.78, 0.47, 0.0]], "hardest_pull_eV_per_Å": 1.75, "at_a_rise_of_Å": 0.68, "as_Br_comes_clear": {"angle_from_the_normal_deg": 1, "kinetic_energy_of_its_sideways_motion_eV": 0.0, "kinetic_energy_of_the_slab_eV": 0.11, "largest_move_of_an_atom_of_the_slab_Å": 0.2}}, "least_energy_of_a_particle_that_could_give_the_kick": {"about": "By the kinematics of one elastic head-on collision, from the r²SCAN threshold. They hold only for one direct hit from behind the atom, as by an electron that has crossed a thin foil, and aren't thresholds for a plasma's ions.", "an_ion_eV": {"He": 19.0, "Ne": 5.36, "Ar": 3.88, "Kr": 3.45, "Xe": 3.67}, "an_electron_keV": 113.0}, "tests_of_the_method": {"The frozen removal energy in r²SCAN on a shifted 4×4 mesh": {"eV": 3.23, "difference_eV": -0.02, "difference_%": -0.5}}, "structure": {"about": "In Å, with atoms counted from 0.", "cell": [[8.721, 0.0, 0.0], [-4.36, 7.553, 0.0], [0.0, 0.0, 24.2]], "symbols": ["Cu", "Cu", "Cu", "Cu", "Cu", "Cu", "Cu", "Cu", "Cu", "Cu", "Cu", "Cu", "Cu", "Cu", "Cu", "Cu", "Cu", "Cu", "Cu", "Cu", "Cu", "Cu", "Cu", "Cu", "Cu", "Cu", "Cu", "Cu", "Cu", "Cu", "Cu", "Cu", "Cu", "Cu", "Cu", "Cu", "Cu", "Cu", "Cu", "Cu", "Cu", "Cu", "Cu", "Cu", "Cu", "Cu", "Cu", "Cu", "Cu", "Cu", "Cu", "Cu", "Cu", "Cu", "Cu", "Cu", "Cu", "Cu", "Cu", "Cu", "Br", "Br", "Br"], "positions": [[-1.454, 2.518, 2.0], [-1.454, 5.035, 2.0], [-3.634, 6.294, 2.0], [0.727, 1.259, 2.0], [0.727, 3.776, 2.0], [2.907, 0.0, 2.0], [2.907, 2.518, 2.0], [2.907, 5.035, 2.0], [0.727, 6.294, 2.0], [5.087, 1.259, 2.0], [5.087, 3.776, 2.0], [7.267, 0.0, 2.0], [-0.727, 1.259, 4.056], [-0.727, 3.776, 4.056], [-2.907, 5.035, 4.056], [1.454, 0.0, 4.056], [1.454, 2.518, 4.056], [-0.727, 6.294, 4.056], [3.634, 1.259, 4.056], [3.634, 3.776, 4.056], [1.454, 5.035, 4.056], [5.814, 0.0, 4.056], [5.814, 2.518, 4.056], [3.634, 6.294, 4.056], [-0.002, -0.004, 6.11], [-0.003, 2.519, 6.117], [-2.186, 3.774, 6.106], [-2.184, 6.294, 6.119], [2.183, 1.257, 6.117], [-0.001, 5.035, 6.109], [4.361, -0.006, 6.106], [4.361, 2.516, 6.109], [2.176, 3.769, 6.108], [2.177, 6.289, 6.108], [6.543, 1.256, 6.119], [4.358, 5.03, 6.108], [-3.642, 6.283, 8.176], [0.724, 1.255, 8.145], [-1.461, 2.526, 8.176], [-1.455, 5.033, 8.16], [2.918, -0.002, 8.176], [0.726, 3.785, 8.179], [0.726, 6.293, 8.191], [5.086, 1.256, 8.16], [2.914, 2.521, 8.179], [2.906, 5.033, 8.163], [7.263, -0.012, 8.176], [5.087, 3.775, 8.191], [-2.916, 5.037, 10.216], [1.439, 0.009, 10.177], [-0.712, 1.251, 10.177], [-0.716, 3.74, 10.236], [-0.733, 6.296, 10.216], [1.438, 2.491, 10.179], [1.446, 5.016, 10.22], [5.82, -0.007, 10.216], [3.596, 1.25, 10.236], [3.621, 3.76, 10.22], [3.647, 6.318, 10.251], [5.819, 2.513, 10.216], [2.907, 5.036, 12.261], [-1.452, 5.011, 12.254], [5.064, 1.249, 12.254]], "held_atoms": [0, 1, 2, 3, 4, 5, 6, 7, 8, 9, 10, 11, 12, 13, 14, 15, 16, 17, 18, 19, 20, 21, 22, 23], "kicked_atoms": [61], "direction_of_the_kick": [0, 0, 1], "moves_of_over_0.2_Å_by_the_end_of_the_trial_at_3.613_eV": {"Br 61": [0.01, -0.02, 2.93]}}, "run_times": ["r²SCAN relaxation in VASP (63 atoms): 1,692 s on 32 vCPUs (AMD EPYC).", "single point in VASP (r²SCAN), 7 runs (62 to 63 atoms): 292 to 1,836 s each on 32 vCPUs (AMD EPYC, Intel Xeon).", "single points of a free atom or molecule in VASP, in several spin states (r²SCAN) (1 atoms): 54 s on 16 vCPUs (AMD EPYC).", "a leg of a r²SCAN trajectory in VASP, 6 runs (63 atoms): 2,934 to 6,237 s each on 32 vCPUs (AMD EPYC, Intel Xeon).", "single points in VASP (r²SCAN, r²SCAN+rVV10, PBEsol, RPBE), 2 runs (62 to 63 atoms): 343 to 435 s each on 32 vCPUs (AMD EPYC, Intel Xeon).", "single points of a free atom or molecule in VASP, in several spin states (r²SCAN, r²SCAN+rVV10, PBEsol, RPBE) (1 atoms): 83 s on 16 vCPUs (AMD EPYC).", "r²SCAN single point in VASP, with Bader's charges by critic2 (63 atoms): 485 s on 32 vCPUs (AMD EPYC)."]}